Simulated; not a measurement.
{"formula": "KBi2Cl8", "space_group": "Cmmm", "property": "plasma frequency and Fermi velocity", "method": {"name": "r²SCAN+rVV10", "program": "The DFT code and BoltzTraP2 26.3.1", "known_error": "In our tests on 28 metals, its plasma frequencies missed the measured ones by 13% in the median and were mostly too high, most of all in the magnets Fe and FeSn, at 1.7 and 2.6 times the measured."}, "notes": ["BoltzTraP2 interpolated the bands from 310 irreducible k-points. The sums over the Fermi surface are at 300 K, without spin–orbit coupling. The plasma frequency is Drude's, unscreened. All electrons are taken to have one mean free path λ, which isn't calculated. Correlations that make electrons heavier are left out."], "caution": "Some of these results are doubtful; see the notes after them.", "structure": {"cell": {"a": 8.571, "b": 13.368, "c": 5.288}, "sites": [["K", "2a", 0, 0, 0], ["Bi", "4j", 0, 0.2962, 0.5], ["Cl", "4i", 0, 0.2484, 0], ["Cl", "4l", 0, 0.5, 0.2445], ["Cl", "8q", 0.1888, 0.1313, 0.5]], "relaxed_in": "r²SCAN+rVV10", "starting_structure": "a calculated one from the Alexandria database"}, "values": {"plasma_frequency_eV": 2.25, "rms_fermi_velocity_1e5_m_per_s": 11.4, "resistivity_times_mean_free_path_1e-16_ohm_m2": 111, "lowest_plasma_frequency_eV": 0.05, "highest_plasma_frequency_eV": 3.89, "resistivity_times_mean_free_path_along_best_axis_1e-16_ohm_m2": 37.0, "resistivity_times_mean_free_path_along_worst_axis_1e-16_ohm_m2": null}, "ground_state": {"method": "r²SCAN+rVV10", "program": "dft", "energy_above_hull_meV_per_atom": 51, "magnetic_order": "none"}, "notes_on_the_results": {"notes": ["The plasma frequency is 3.89 eV along c, 0.07 along b and 0.05 along a, with a root mean square of 2.25. On their own k-mesh, these sums have 0.041 states per eV and atom at the Fermi level.", "The resistivity times λ is 37.0 × 10⁻¹⁶ Ω m² along c, over 100000 along b and over 100000 along a, with a harmonic mean of 111. A product of over 999 isn't given as a value, since it is only rough, and the k-mesh's noise can make it far too low.", "A plasma frequency under 0.2 eV may be mostly the k-mesh's noise.", "Its free electrons move almost only along one direction. Such a metal often opens a gap by a Peierls distortion, which needs a larger cell or less symmetry than the relaxation allows.", "The remaining notes are on the crystal's structure and ground state.", "The ground state's Fermi level lies about 1.3 eV below a gap of about 0.6 eV, with 1 hole between them for every 11 atoms.", "By the formula's charges, its Bi has a partly filled s shell, so in the real crystal those ions may split into two valences and open a gap. In our tests BaBiO₃, SrBiO₃ and BiO₂ were metals with one Bi site, but had gaps in lower forms with two."]}, "run_times": {"this_property": ["r²SCAN+rVV10 single point with band energies, 5 runs (11 atoms, 150 k-points): from 5 s (bands at 52 k-points) to 40 s (bands at 320 k-points) on 16 vCPUs, summing to 75 s.", "BoltzTraP2, band interpolation and Boltzmann transport, 3 runs (11 atoms, 1 band): from 2 s (52 irreducible k-points) to 2 s (310 irreducible k-points) on 4 vCPUs (AMD EPYC), summing to 6 s.", "Together these used 20 vCPU-minutes."]}}